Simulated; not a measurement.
{"formula": "BaYb2NiO5", "space_group": "Immm", "property": "relaxed structure and formation energy", "method": {"name": "r²SCAN+U (U = 2.4 eV on Ni)", "program": "our DFT code", "known_error": "On oxides and halides with a U in our tests, it missed measured formation enthalpies by 0.03 eV per atom and volumes by 1% on average."}, "notes": ["A learned potential took the relaxation's first steps, and DFT finished it. No distortion of lower symmetry was looked for, except any that an order of spins or orbitals brings, so the crystal may be unstable against one.", "The values with spin–orbit coupling rest on a further run, with no atom moved and the spins started along c. All the others leave it out. In our tests on six compounds, our DFT code and VASP differed by 0.01 eV per atom on average in the coupling's effect on the formation energy.", "The hull is built from a list of measured and predicted phases of these elements, in the same method. Most of those were relaxed by a learned potential and then loosely by DFT, which in a few left the potential's cell as it was.", "The energies of the metals with a U, and of O₂, F₂ and Cl₂, each have a shift that is fitted to measured formation enthalpies.", "A label such as O1 counts that element's sites, in the structure's order.", "The formation energy is relative to bcc Ba, fcc Yb, Ni's fitted energy and O₂'s fitted energy.", "A real form can lie above another if it is made at high pressure or temperature. DFT can also misrank two forms, as r²SCAN puts rutile above anatase, and hcp Co above bcc.", "r²SCAN binds trivalent Yb too weakly, by about 0.6 eV for each Yb atom beyond its usual error, and divalent YbCl₂ by 0.4, in our tests against measurement. It also puts Yb's filled 4f levels too high, which narrows the gap of a compound of divalent Yb or closes it.", "Its gap is called direct or indirect in the zone of the magnetic cell, which is twice as large as the crystal's primitive cell and folds its bands.", "Beside the open 4f shell of trivalent Ce, Eu or Yb, the gap in r²SCAN+U usually opens at the 4f levels, and was 4 to 8 times too narrow in our tests on five oxides.", "r²SCAN+U can choose the wrong magnetic order, or give one to a crystal that really has none."], "caution": "Some of these results are doubtful; see the notes after them.", "values": {"formation_energy_eV_per_atom": -2.889, "energy_above_hull_meV_per_atom": 21, "band_gap_eV": 0.35, "gap_is_direct": false, "least_direct_gap_eV": 0.41, "density_g_per_cm3": 8.66, "volume_Å3_per_atom": 13.26, "magnetic_order": "antiferromagnetic", "kind_of_order_is_decided_in_this_method": true, "net_moment_μB_per_formula_unit": 0.0, "formation_energy_with_spin_orbit_eV_per_atom": -2.916, "band_gap_with_spin_orbit_eV": 0.4, "dimensions_of_bonding": 3, "is_polar": false, "nearest_neighbours_Å": {"Ni–O": 1.87, "Yb–O": 2.21, "Ba–O": 2.84}, "neighbours": {"Ba": "10 O (2 at 2.84 and 8 at 2.92 Å)", "Yb": "7 O (2 at 2.21, 1 at 2.27 and 4 at 2.39 Å)", "Ni": "6 O (2 at 1.87 and 4 at 2.17 Å, the nearest two 180° apart) [NiO₆ octahedron, uneven bonds, angles 78 to 102°]", "O1": "2 Ni at 1.87 Å (180° apart), 2 Yb at 2.27 Å and 2 Ba at 2.84 Å", "O2": "1 Ni at 2.17 Å, 3 Yb (1 at 2.21 and 2 at 2.39 Å) and 2 Ba at 2.92 Å"}, "shortest_distances_of_other_pairs_Å": {"Yb–Ni": 2.95, "Ba–Ni": 3.41, "Yb–Yb": 3.56, "Ba–Yb": 3.64, "Ba–Ba": 3.75, "Ni–Ni": 3.75}, "lowest_mixture_of_other_formulas": [{"formula": "Ba5Yb8Ni4O21", "space_group": "I4/m", "share_of_atoms": 0.844, "formation_energy_eV_per_atom": -2.913, "structure_is_from": "the Materials Project"}, {"formula": "Yb2O3", "space_group": "Ia-3", "share_of_atoms": 0.111, "formation_energy_eV_per_atom": -3.558, "structure_is_from": "the Materials Project"}, {"formula": "NiO", "space_group": "Fm-3m", "share_of_atoms": 0.044, "formation_energy_eV_per_atom": -1.234, "structure_is_from": "the Materials Project"}], "energy_above_that_mixture_meV_per_atom": 21}, "measured": ["Measured at an unlisted temperature: a = 3.745 Å, b = 5.707 Å and c = 11.040 Å (Solid State Ionics 63, 915, 1993; COD 1006060). The relaxed volume is 1.1% larger. In the measured cell, the relaxed fractional coordinates put every atom within 0.01 Å of its measured place.", "Measured: volume 13.11 Å³/atom (diffraction)."], "structure": {"cell": {"a": 3.748, "b": 5.688, "c": 11.195}, "sites": [["Ba", "2a", 0, 0, 0], ["Yb", "4j", 0.5, 0, 0.2968], ["Ni", "2c", 0.5, 0.5, 0], ["O", "2d", 0.5, 0, 0.5], ["O", "8l", 0, 0.2394, 0.3496]], "relaxed_in": "r²SCAN+U (U = 2.4 eV on Ni)", "before_relaxation": {"source": "a measured one from the Crystallography Open Database", "space_group": "Immm", "cell": {"a": 3.745, "b": 5.707, "c": 11.04}, "sites": [["Ba", "2a", 0, 0, 0], ["Yb", "4j", 0.5, 0, 0.2968], ["Ni", "2c", 0.5, 0.5, 0], ["O", "2d", 0.5, 0, 0.5], ["O", "8l", 0, 0.2393, 0.3496]]}}, "notes_on_the_results": {"notes": ["Through its 10 O, Ba shares faces with 2 Ba, 4 Yb and 4 Ni, edges with 4 Yb, and corners with 2 Ba and 8 Yb. Through its 7 O, Yb shares faces with 2 Ba and 2 Ni, edges with 2 Ba and 6 Yb, and corners with 4 Ba, 1 Yb and 2 Ni. Through its 6 O, Ni shares faces with 4 Ba and 4 Yb, and corners with 4 Yb and 2 Ni (Ni–O–Ni 180°).", "Another structure of this formula, a measured one (COD 1006038) in space group Pnma, lies 21 meV per atom below the crystal. That structure has a formation energy of −2.910 eV per atom and 13.2 Å³ per atom, and is listed with 36 atoms in its primitive cell. On its own mesh of k-points, that structure's gap is 0.4 eV in r²SCAN+U (a full calculation may find another magnetic order, and a gap that differs by about 1 eV).", "The relaxed crystal is itself among the listed phases, one from the Materials Project, and the Materials Project or the COD lists a sample in its space group.", "Occupations of the d shells' natural orbitals, out of 1 for each spin, with U = 2.4 eV on Ni: Ni, majority 1.00 × 2, 0.99 × 2, 0.98 and minority 0.99 × 3, 0.22, 0.14.", "The electrons with a U may settle in several states, and this is the lowest that a search found in this cell.", "Spin–orbit coupling changes the gap by at most a third, and on average narrows the direct gaps by under a third of the least one, so the bands are taken not to be inverted by it."]}, "run_times": {"relaxation_and_ground_state": ["Our DFT code, r²SCAN+U single point, 12 runs: from 24 s (9 atoms, 243 k-points, light settings) to 5.1 min (18 atoms, 3×3×3 k-mesh, spin-polarised, light settings) on 4 vCPUs (AMD EPYC), summing to 19 min.", "Our DFT code, r²SCAN+U single point, 12 runs (spin-polarised): from 45 s (18 atoms, 120 k-points, light settings) to 22 min (18 atoms, 420 k-points) on 16 vCPUs (AMD EPYC), summing to 52 min.", "Our DFT code, r²SCAN+U single point (18 atoms, 240 k-points, spin-polarised): 5.6 min on 32 vCPUs (AMD EPYC).", "Our DFT code, r²SCAN+U search for the lowest filling of the orbitals, 2 runs (spin-polarised, light settings): 41 s (9 atoms, 32 k-points) and 2.0 min (18 atoms, 18 k-points) on 4 vCPUs (AMD EPYC).", "Our DFT code, r²SCAN+U relaxation, 6 runs (spin-polarised): from 1.7 min (9 atoms, 320 k-points, 7 steps) to 10 min (18 atoms, 84 k-points, 7 steps) on 16 vCPUs (AMD EPYC), summing to 31 min.", "Our DFT code, r²SCAN+U relaxation, with its SCF unconverged (18 atoms, 84 k-points, spin-polarised): 92 s on 16 vCPUs (AMD EPYC).", "Our DFT code, r²SCAN+U single point with band energies, 3 runs (18 atoms, 240 k-points, spin-polarised): from 6.2 min (bands at 46 k-points) to 6.9 min (bands at 30 k-points) on 32 vCPUs (AMD EPYC), summing to 20 min.", "Our DFT code, r²SCAN+U single point with band energies (18 atoms, 4×4×4 k-mesh, bands at 12 k-points, spin-polarised): 3.8 min on 16 vCPUs (AMD EPYC).", "Our DFT code, r²SCAN+U+SOC single point with band energies, 2 runs (18 atoms, 4×4×4 k-mesh): 11 min (bands at 12 k-points) and 31 min (with a search for the band edges over many further k-points) on 16 vCPUs (AMD EPYC).", "Together these used 50 vCPU-hours."]}}